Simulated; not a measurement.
{"formula": "NaTl3W2O8", "space_group": "P-3m1", "property": "orbital make-up of the electronic states", "method": {"name": "r²SCAN, with Löwdin's projections of the states", "program": "our DFT code", "known_error": "In our tests on 61 crystals, our DFT code and VASP agreed within 0.05 eV on a centre and 1 point on a share nine times in ten, but another choice of orbitals often changes a share by 10 to 60% of itself, and typically moves a centre by 0.1 eV, or by 0.3 for an early metal's d and 0.7 for a metal's p."}, "notes": ["Our DFT code projects the states on free atoms' orbitals, made orthogonal by Löwdin's method, and our own script averages over energy, so counts and shares are approximate.", "A shell's centre is the mean energy of the middle 80% of its filled states, over all its element's atoms, and its marks are the means around their 10% and 90% points. Its count includes its share of the bonds, so a formally empty shell has one too.", "What a shell has below the lowest energy that is counted, as in the 2s bands of N, O and F, is left out, so its count can be short.", "Energies are from the valence-band top, and states are counted down to −12 eV, or −17 for Tl 6s. A shell may have gaps between its marks, so its centre is a mean and needn't be a level. Weight in a distant band can pull a mark far out, and the centre too.", "The shares of the highest filled and the lowest empty state are means over any states that are degenerate with them. Those within 0.3 eV can differ, since a flatter band nearby can outweigh that state.", "The rest of the states lies in shells that aren't named, such as most elements' outer s, or in no orbital, as between the atoms. Most metals' empty p shells aren't projected on, so their neighbours' counts and shares take in part of that weight.", "These states are calculated without spin–orbit coupling, which would split Tl 6p and W 5d.", "The remaining notes are on the crystal's structure and ground state.", "In a wide-gap oxide of Ti, V, Nb, Ta, Mo or W, the gap in r²SCAN is typically 0 to 15% below the measured edge of absorption, by our tests.", "With spin–orbit coupling a gap in r²SCAN is usually too narrow, so it needn't be nearer the real one than the gap without."], "values": {"filled_shells": {"Tl 6s": {"electrons_per_atom": 1.9, "centre_eV": -2.66, "lower_mark_eV": -5.2, "upper_mark_eV": -0.4}, "Tl 6p": {"electrons_per_atom": 0.5, "centre_eV": -2.98, "lower_mark_eV": -4.7, "upper_mark_eV": -1.1}, "W 5d": {"electrons_per_atom": 3.2, "centre_eV": -3.96, "lower_mark_eV": -5.0, "upper_mark_eV": -2.9}, "O 2p": {"electrons_per_atom": 4.8, "centre_eV": -2.35, "lower_mark_eV": -4.3, "upper_mark_eV": -0.9}}, "shares_within_0.3_eV_of_the_valence_band_top_percent": {"O 2p": 59, "Tl 6s": 36, "W 5d": 2, "Tl 6p": 1, "the rest": 2}, "shares_within_0.3_eV_of_the_conduction_band_bottom_percent": {"Tl 6p": 70, "O 2p": 6, "W 5d": 6, "Tl 6s": 1, "the rest": 18}, "shares_of_the_highest_filled_state_percent": {"O 2p": 59, "Tl 6s": 38, "the rest": 2}, "shares_of_the_lowest_empty_state_percent": {"Tl 6p": 71, "O 2p": 6, "W 5d": 3, "the rest": 20}}, "structure": {"cell": {"a": 6.105, "c": 7.78}, "sites": [["Na", "1a", 0, 0, 0], ["Tl", "1b", 0, 0, 0.5], ["Tl", "2d", "1/3", "2/3", 0.1656], ["W", "2d", "1/3", "2/3", 0.7135], ["O", "2d", "1/3", "2/3", 0.4849], ["O", "6i", 0.1749, 0.8251, 0.7922]], "relaxed_in": "r²SCAN", "starting_structure": "a calculated one from the Alexandria database"}, "ground_state": {"method": "r²SCAN", "program": "our DFT code", "energy_above_hull_meV_per_atom": 1, "magnetic_order": "none"}, "run_times": {"this_property": ["Our DFT code, r²SCAN single point with density of states (14 atoms, 100 k-points, 847-point k-mesh for the density of states): 7 s on 16 vCPUs (AMD EPYC)."]}}